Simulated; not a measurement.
{"formula": "Ba2Pd3Sn4Bi", "space_group": "P-4m2", "property": "relaxed structure and formation energy", "method": {"name": "r²SCAN", "program": "our DFT code", "known_error": "On alloys and other crystals with few anions or none in our tests, it missed measured formation enthalpies by 0.05 eV per atom and volumes by 1.5% on average. Its competing phases and elements may have used any of our builds. Put on one zero, their energies agreed within 0.13 meV per atom in nine of ten, but about one magnetic run in fifty ended in another state."}, "notes": ["A learned potential took the relaxation's first steps, and DFT finished it. No distortion of lower symmetry was looked for, except any that an order of spins or orbitals brings, so the crystal may be unstable against one.", "The values with spin–orbit coupling rest on a further run, with no atom moved. All the others leave it out. In our tests on six compounds, our DFT code and VASP differed by 0.01 eV per atom on average in the coupling's effect on the formation energy.", "The hull is built from a list of measured and predicted phases of these elements, in the same method. Most of those were relaxed by a learned potential and then loosely by DFT, which in a few left the potential's cell as it was.", "In our tests the cohesive energies of 22 transition metals missed by 0.4 eV per atom on average, and a compound carries its elements' errors in proportion.", "Without spin–orbit coupling, which lowers free atoms of Tl, Pb, Bi and Po, the cohesive energy is too high.", "The states at the Fermi level are averaged over about 0.1 eV.", "A label such as Pd1 counts that element's sites, in the structure's order.", "Our list of phases has no other structure of this formula, so none was compared.", "r²SCAN puts grey tin, the reference for Sn, about 0.1 eV per atom too far below white tin, the metal (against the real difference in Mehl et al., arXiv:2010.07168). So a metal's formation energy can be about 0.1 eV too high for each Sn atom, as our fit to measured intermetallics also finds, with a wide scatter. That changes its energy above the hull only where elemental Sn is a competing phase."], "values": {"formation_energy_eV_per_atom": -0.625, "energy_above_hull_meV_per_atom": 105, "cohesive_energy_eV_per_atom": 3.79, "band_gap_eV": 0.0, "states_at_fermi_level_per_eV_per_atom": 0.45, "unenhanced_sommerfeld_coefficient_mJ_per_K2_per_mol_of_atoms": 1.07, "density_g_per_cm3": 8.03, "volume_Å3_per_atom": 26.44, "magnetic_order": "none", "formation_energy_with_spin_orbit_eV_per_atom": -0.613, "band_gap_with_spin_orbit_eV": 0.0, "states_at_fermi_level_with_spin_orbit_per_eV_per_atom": 0.45, "dimensions_of_bonding": 3, "is_polar": false, "nearest_neighbours_Å": {"Pd–Sn": 2.66, "Sn–Bi": 2.97, "Ba–Sn": 3.61}, "neighbours": {"Ba": "8 Sn (4 at 3.61 and 4 at 3.66 Å), 6 Pd (4 at 3.69 and 2 at 3.82 Å) and 2 Bi at 3.82 Å", "Pd1": "4 Sn at 2.97 Å, 4 Bi at 3.40 Å and 4 Ba at 3.82 Å", "Pd2": "5 Sn (1 at 2.66 and 4 at 2.74 Å) and 4 Ba at 3.69 Å", "Sn1 and Sn2": "4 Pd at 2.74 Å, 4 Sn at 3.40 Å and 4 Ba at 3.66 Å", "Sn3": "3 Pd (1 at 2.66 and 2 at 2.97 Å), 2 Bi at 2.97 Å and 4 Ba at 3.61 Å", "Bi": "4 Sn at 2.97 Å, 4 Pd at 3.40 Å and 4 Ba at 3.82 Å"}, "lowest_mixture_of_other_formulas": [{"formula": "PdSn", "space_group": "Pnma", "share_of_atoms": 0.4, "formation_energy_eV_per_atom": -0.503, "structure_is_from": "the Materials Project"}, {"formula": "BaPdSn3", "space_group": "I4mm", "share_of_atoms": 0.25, "formation_energy_eV_per_atom": -0.674, "structure_is_from": "the Materials Project"}, {"formula": "Ba5Bi4", "space_group": "Cmce", "share_of_atoms": 0.225, "formation_energy_eV_per_atom": -1.181, "structure_is_by_analogy": true}, {"formula": "BaPd2Sn2", "space_group": "P2_1/m", "share_of_atoms": 0.125, "formation_energy_eV_per_atom": -0.752, "structure_is_from": "OQMD"}], "energy_above_that_mixture_meV_per_atom": 105}, "structure": {"cell": {"a": 4.808, "c": 11.439}, "sites": [["Ba", "2g", 0, 0.5, 0.2593], ["Pd", "1a", 0, 0, 0], ["Pd", "2g", 0, 0.5, 0.6154], ["Sn", "1c", 0.5, 0.5, 0.5], ["Sn", "1d", 0, 0, 0.5], ["Sn", "2g", 0, 0.5, 0.8478], ["Bi", "1b", 0.5, 0.5, 0]], "relaxed_in": "r²SCAN", "before_relaxation": {"source": "a calculated one from the Alexandria database", "space_group": "P-4m2", "cell": {"a": 4.848, "c": 11.498}, "sites": [["Ba", "2g", 0, 0.5, 0.2589], ["Pd", "1a", 0, 0, 0], ["Pd", "2g", 0, 0.5, 0.6159], ["Sn", "1c", 0.5, 0.5, 0.5], ["Sn", "1d", 0, 0, 0.5], ["Sn", "2g", 0, 0.5, 0.8485], ["Bi", "1b", 0.5, 0.5, 0]]}}, "notes_on_the_results": {"notes": ["The formation energy is relative to bcc Ba, fcc Pd (ferromagnetic in r²SCAN, unlike the real metal; the moments lower that metal by about 10 meV per Pd atom), grey Sn and rhombohedral Bi.", "No lower state came from starting with parallel or opposed spins."]}, "run_times": {"relaxation_and_ground_state": ["The learned potential PET-MAD, first guess at the structure, which DFT may not use (10 atoms): 14 s on 4 vCPUs (Intel Xeon).", "Our DFT code, r²SCAN single point, 8 runs (10 atoms): from 12 s (128 k-points, light settings) to 29 s (300 k-points) on 4 vCPUs (AMD EPYC), summing to 2.8 min.", "Our DFT code, r²SCAN single point, 3 runs (20 atoms, 64 k-points, spin-polarised, light settings): 15 to 19 s each on 16 vCPUs (AMD EPYC), summing to 50 s.", "Our DFT code, r²SCAN relaxation (10 atoms, 144 k-points, 5 steps): 17 s on 16 vCPUs (AMD EPYC).", "Our DFT code, r²SCAN single point with band energies (10 atoms, 192 k-points, bands at 104 k-points): 21 s on 16 vCPUs (AMD EPYC).", "Our DFT code, r²SCAN single point with density of states (10 atoms, 72 k-points, 576-point k-mesh for the density of states): 30 s on 4 vCPUs (AMD EPYC).", "Our DFT code, r²SCAN+SOC single point with density of states (10 atoms, 72 k-points, 576-point k-mesh for the density of states): 30 s on 16 vCPUs (AMD EPYC).", "Together these used 45 vCPU-minutes."]}}